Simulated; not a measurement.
{"formula": "NaMn2InCl6", "space_group": "C2/c", "property": "magnetocrystalline anisotropy and orbital moments", "method": {"name": "r²SCAN with spin–orbit coupling, in the projected form, by second variation, without the spins' canting", "program": "dft", "known_error": "On insulators with first-row d³ or high-spin d⁵ ions in our tests, it missed the measured anisotropy by up to 0.35 meV per magnetic atom. On eight of those in the DFT code, second variation missed by up to 0.13 meV, which was half of that crystal's measured value, and gave the wrong sign for one with a tiny anisotropy. r²SCAN has no unique form for spins that can tilt. On 60 random magnets with small cells, in the DFT code but with older PAW data and coarser k-meshes, the spin–orbit part in its multicollinear form, which we trust less, differed from the projected form's by a median of 21%, and had the other sign for 6."}, "notes": ["In the calculated order, spins are opposed in all of the Mn–Mn pairs at 3.64 Å and in none at 4.58 Å. The real crystal's pattern can be another.", "The anisotropy is for 0 K, and includes the dipolar energy. We haven't tested the orbital moments against measurements.", "An element's sites are numbered as they come in the structure.", "The remaining notes are on the crystal's structure and ground state.", "In our tests on five chlorides and bromides, the gap in r²SCAN with a U was up to 1.5 eV too narrow.", "r²SCAN+U+rVV10 can choose the wrong magnetic order, or give one to a crystal that really has none."], "caution": "Some of these results are doubtful; see the notes after them.", "structure": {"cell": {"a": 13.606, "b": 11.359, "c": 6.942, "beta": 99.76}, "sites": [["Na", "4e", 0, 0.1949, 0.25], ["Mn", "8f", 0.1684, 0.1427, 0.8593], ["In", "4e", 0, 0.5495, 0.25], ["Cl", "8f", 0.1034, 0.2705, 0.5914], ["Cl", "8f", 0.1535, 0.3322, 0.0806], ["Cl", "8f", 0.1307, 0.0348, 0.1449]], "relaxed_in": "r²SCAN+U+rVV10 (U = 1.7 eV on Mn)", "starting_structure": "a calculated one from the Alexandria database"}, "values": {"anisotropy_constant_MJ_per_m3": 0.0042, "anisotropy_energy_meV_per_magnetic_atom": 0.0034, "easy_axis": "b", "hard_axis": "[0.57 0 1]", "direction_is_clear_of_the_known_error": false, "orbital_moments_μB": {"spins along b": {"Mn": 0.005}, "spins along [−0.43 0 1]": {"Mn": 0.005}}}, "ground_state": {"method": "r²SCAN+U+rVV10", "program": "dft", "energy_above_hull_meV_per_atom": 80, "magnetic_order": "antiferromagnetic"}, "notes_on_the_results": {"notes": ["Spin–orbit coupling is added to the collinear state by second variation. In r²SCAN the spin moments within atomic spheres are Mn ±4.34, Cl1 ±0.03 μB. This calculation leaves out the U, so its moments and gap differ from the ground state's. Without spin–orbit coupling, and on a rough k-mesh, the gap is about 2.8 eV.", "The easiest direction comes out as b. Spins along [−0.43 0 1] cost 0.0034 meV per magnetic atom more, and along [0.57 0 1], the hardest, 0.0296. The barrier between the first two is K = 0.0042 MJ/m³. K is less than semilocal functionals usually miss by in an insulator, so which direction is easier isn't settled.", "In meV per magnetic atom, the energy along [−0.43 0 1] less that along b is made of +0.0209 from spin–orbit coupling in second variation and −0.0174 from the dipolar fields between the atoms (without a sample's shape). Half the change in each element's spin–orbit energy is Na +0.0000, Mn +0.0225, In +0.0021, Cl −0.0035. That splits what two elements cause together equally between them, and would add up to the first part if second order were exact.", "Orbital moments are means over a site's atoms, projected on orthogonalised (Löwdin) atomic orbitals, in second variation, and positive where parallel to the atom's spin.", "The dipolar part is summed over the spin density of the run without spin–orbit coupling. It leaves out each atom's field on itself, taking an atom to be all the points that lie nearest to it. With touching spheres as the atoms, it would be −0.0194 meV per magnetic atom, in place of −0.0174.", "In its projected form, r²SCAN sees the spin density only along the direction that is being tested, so a tilt of the spins away from that direction has no exchange field. Symmetry lets the spins cant when they lie along some of these directions. The projected form leaves out the energy of that canting, which can exceed the whole anisotropy, and reverse its sign. Second variation in the multicollinear form, which includes canting but can also give an ion a false anisotropy, above all one of spin ½, would make the whole energy along [−0.43 0 1] less that along b +0.0119 meV per magnetic atom, in place of +0.0034.", "The finest k-mesh has 192 points, with a smearing of 0.05 eV. The directions are compared by their free energies at that smearing. The PAW data and the cutoff, of 528 eV, are the defaults of the DFT code.", "The remaining notes are on the crystal's structure and ground state.", "The crystal's relaxation moved far from the starting structure."]}, "run_times": {"this_property": ["r²SCAN single point (20 atoms, 24 k-points, spin-polarised): 20 s on 8 vCPUs (Intel Xeon).", "NumPy and SciPy, dipolar sum over the spin density: 13 s on 8 vCPUs (Intel Xeon).", "r²SCAN single point with force-theorem magnetic anisotropy, continued from the converged state, 3 runs (20 atoms, 24 k-points, spin-polarised): from 90 s to 5.3 min (192-point k-mesh for the non-self-consistent bands) on 8 vCPUs (Intel Xeon), summing to 10 min.", "Together these used 85 vCPU-minutes."]}}